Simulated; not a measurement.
{"material": "amorphous SiO₂/largely crystalline HfO₂ with an oxide layer of 75% Be and 25% In", "family": "dipole layers between amorphous silica and largely crystalline hafnia", "design": {"dopant": "In", "codopant": "Be", "share": 75}, "added_cations_1e14_per_cm2": {"Be": 5.44, "In": 1.81}, "method": "Learned potentials made this structure. NEP89 quenched the two films, and PET-MAD relaxed them, and then, with every mass set to 25 u, melted the middle of the stack at 5000 K, held it at 3200 K for 4.5 ps, cooled it to 1400 K in 9 ps and then to 100 K, and relaxed it. r²SCAN at 500 eV (PAW, Γ point, dipole correction) then relaxed it for up to 12 steps, towards 0.12 eV/Å. Atoms tagged 0 stayed where the potentials put them, and those tagged 2 moved as one body. The undoped stacks' and crystalline oxides' values were calculated beforehand in the DFT code, with the same PAW files. A threshold shift is the vacuum step of a blank, which is the same stack with a layer of HfO₂, less this stack's.", "check_against_measurements": "This method missed its check: for six elements, differences between mean shifts were 0.32 V off, where 0.25 was allowed and predicting no change gives 0.44. That supports a large change's direction, and not its size. The other quantities are unchecked. No measured shift was compared for Be. No measured shift was compared for In.", "limits": "There is no silicon channel, gate metal or fixed charge, and the layer was put at the interface by hand. The potentials have no explicit long-range electrostatics. PET-MAD's energies favour large dipoles more than r²SCAN's do, so it probably exaggerates differences between layers. The slab's free faces can set its gap. The melt's height is fixed by an assumed volume for each oxide, which the added thickness mostly repeats.", "note": "This is one small glass. Its step scatters from glass to glass by 0.6 to 1.2 V, depending on the layer, so only the mean of many is a prediction. A state's shares are as the DFT code divides it among the atoms, and another division would give other shares.", "zero_of_the_shifts": "The blank only adds HfO₂ to HfO₂, which should shift nothing, yet its vacuum step lies 0.26 ± 0.05 V from that of the stack with no layer, for an unknown cause. So the zero of these shifts is unsure by about that much, and those from the blank were mostly more negative than the measured ones.", "threshold_shift_of_all_cells_V": {"mean": 0.143, "standard_error": 0.076, "cells": 128, "mean_from_the_stack_with_no_layer": 0.407}, "r2SCAN": {"vacuum_step_hafnia_less_silica_eV": -1.954, "slab_gap_eV": 3.533, "highest_filled_state_shares": {"Si": 0.04, "O": 0.94, "Hf": 0.0, "Be": 0.03, "In": 0.0}, "lowest_empty_state_shares": {"Si": 0.02, "O": 0.51, "Hf": 0.18, "Be": 0.02, "In": 0.27}, "threshold_shift_V": -0.138, "largest_force_left_eV_per_angstrom": 0.112, "dopants": {"Be": {"effective_coordination_number": 3.05, "oxygen_bond_angstrom": 1.566, "share_of_its_oxygens_on_Si": 0.62, "share_of_its_oxygens_on_Hf": 0.38}, "In": {"effective_coordination_number": 5.31, "oxygen_bond_angstrom": 2.179, "share_of_its_oxygens_on_Si": 0.27, "share_of_its_oxygens_on_Hf": 0.82}}, "Si_O_Si_bridges": 40, "oxygens_on_one_Si": 16, "O_O_bonds": 0}, "structure_from_the_learned_potentials": {"cell_angstrom": [10.5, 10.5, 28.0], "elements": "Si O Si Si Si O O O O Si O O Si O O O O O Si O O Si O O Si Si O Si O Si O O O O Si O O Si O Si O O O Si Si O Si Si Si O Si O O O Si O O O O O O O O Si O O O O O Si O O O Hf Hf Hf Hf Hf Hf O Hf O Hf O O O O O Hf Hf O O O O Hf O O O Hf O O O O O Hf O O O O Hf Hf Hf Hf O O O O O O O O Hf O Hf O O O Hf O O O O Hf O O O O Hf O Hf O O Hf O Be In Be O O O Be O Be O Be In O O O Be O", "tags": "11110110001110111110001100100110001001000111100100111100011001000011011112122121111121212221122221111212121121221211221111211221112211222222122211111111111111111", "positions_angstrom": [[10.054, 7.054, 13.709], [8.05, 10.026, 11.845], [7.583, 8.501, 12.142], [0.892, 7.313, 9.799], [8.864, 7.868, 6.441], [10.173, 2.045, 12.2], [1.178, 5.809, 10.243], [5.533, 2.681, 6.778], [7.373, 4.471, 6.138], [2.384, 2.802, 8.994], [5.935, 0.754, 10.527], [6.934, 5.403, 14.305], [8.198, 4.662, 14.891], [10.433, 10.126, 8.669], [7.325, 8.023, 10.581], [8.562, 1.141, 9.845], [9.84, 7.694, 9.967], [6.111, 9.607, 16.613], [8.314, 7.356, 9.503], [9.747, 3.645, 5.49], [7.304, 3.575, 8.583], [9.928, 2.061, 5.87], [7.87, 4.224, 16.434], [1.752, 4.934, 15.08], [4.35, 5.27, 8.898], [6.373, 3.944, 7.289], [1.933, 8.285, 10.674], [0.784, 9.171, 7.657], [3.167, 4.187, 8.779], [5.32, 5.65, 14.46], [1.112, 4.085, 12.334], [6.188, 0.344, 5.76], [8.029, 0.079, 7.605], [1.421, 7.861, 8.343], [0.204, 3.194, 11.218], [2.064, 2.247, 7.531], [4.922, 0.519, 8.112], [8.898, 1.993, 13.22], [10.311, 8.581, 6.52], [8.949, 4.845, 6.271], [3.718, 6.763, 8.978], [4.072, 9.466, 9.915], [0.776, 6.638, 12.686], [8.578, 4.43, 9.168], [4.559, 0.52, 9.66], [1.906, 10.106, 6.974], [2.13, 1.106, 6.397], [7.479, 0.824, 11.053], [5.07, 1.144, 6.612], [5.334, 5.141, 7.63], [5.636, 0.633, 16.138], [6.294, 8.414, 13.025], [3.419, 1.689, 9.779], [7.964, 5.809, 9.69], [7.746, 10.481, 5.999], [3.649, 1.097, 5.814], [9.071, 6.394, 5.766], [5.032, 5.101, 10.342], [9.55, 5.744, 14.73], [9.815, 1.931, 7.499], [0.899, 1.515, 5.399], [2.241, 2.434, 14.639], [9.45, 4.824, 7.828], [9.256, 0.728, 8.438], [8.181, 7.773, 7.926], [7.981, 8.925, 5.56], [4.519, 4.691, 15.479], [7.606, 1.946, 12.229], [8.751, 1.072, 5.282], [3.564, 7.945, 10.138], [8.83, 7.642, 12.846], [1.123, 2.77, 9.975], [4.677, 5.469, 13.036], [7.06, 9.197, 22.289], [8.702, 2.435, 17.312], [8.81, 6.613, 21.19], [5.307, 1.362, 21.187], [3.599, 10.289, 18.582], [5.307, 6.611, 21.191], [9.225, 0.855, 14.297], [7.103, 5.142, 18.486], [5.211, 0.87, 14.626], [3.105, 0.522, 14.672], [1.457, 10.266, 13.621], [1.806, 10.492, 22.658], [1.83, 9.087, 19.06], [0.062, 5.205, 20.71], [8.619, 9.156, 18.509], [0.059, 9.2, 22.29], [1.807, 6.612, 21.194], [0.055, 10.454, 20.705], [1.768, 1.108, 18.875], [4.124, 0.884, 16.82], [3.556, 10.449, 20.703], [0.059, 3.948, 22.291], [7.059, 2.475, 20.899], [1.806, 2.798, 22.715], [5.268, 6.4, 18.973], [5.21, 7.709, 17.223], [1.728, 6.273, 19.131], [8.798, 8.828, 15.576], [8.81, 8.049, 22.716], [8.722, 1.156, 19.031], [5.307, 10.49, 22.66], [6.888, 10.369, 18.609], [0.059, 7.73, 20.899], [3.785, 9.155, 13.944], [1.767, 0.236, 16.126], [8.806, 10.491, 22.664], [8.943, 7.739, 17.143], [8.809, 1.362, 21.189], [3.559, 9.198, 22.288], [0.071, 4.933, 18.595], [1.808, 8.052, 22.718], [3.346, 6.185, 17.079], [7.102, 6.773, 17.185], [7.06, 10.448, 20.704], [3.557, 7.724, 20.902], [5.325, 9.016, 18.86], [8.77, 3.804, 18.788], [0.213, 6.267, 17.003], [1.84, 7.654, 17.66], [0.058, 2.482, 20.896], [10.457, 10.034, 15.169], [8.971, 6.318, 18.992], [7.059, 7.724, 20.9], [8.805, 5.24, 22.661], [3.784, 4.854, 18.644], [10.104, 1.009, 16.933], [5.495, 3.943, 18.383], [5.308, 2.798, 22.714], [3.554, 5.197, 20.708], [0.082, 10.309, 18.603], [6.929, 1.383, 16.924], [7.056, 5.198, 20.706], [3.557, 2.475, 20.9], [5.306, 5.239, 22.663], [3.557, 3.946, 22.291], [8.81, 2.799, 22.717], [1.805, 1.364, 21.186], [0.275, 8.858, 17.143], [5.308, 8.049, 22.714], [7.058, 3.946, 22.289], [1.808, 5.241, 22.67], [1.152, 5.519, 11.724], [1.618, 2.257, 16.852], [4.706, 5.893, 11.599], [5.27, 1.027, 19.144], [8.74, 3.382, 14.085], [10.437, 3.708, 16.735], [5.14, 8.363, 13.965], [4.001, 7.322, 11.55], [0.374, 5.112, 15.841], [9.42, 3.87, 10.444], [3.136, 5.234, 15.776], [2.173, 8.381, 12.898], [2.076, 3.841, 18.199], [0.495, 8.077, 14.546], [5.164, 7.206, 15.103], [1.78, 3.759, 13.988], [3.449, 8.743, 17.126]]}, "structure_after_r2SCAN": {"cell_angstrom": [10.5, 10.5, 28.0], "elements": "Si O Si Si Si O O O O Si O O Si O O O O O Si O O Si O O Si Si O Si O Si O O O O Si O O Si O Si O O O Si Si O Si Si Si O Si O O O Si O O O O O O O O Si O O O O O Si O O O Hf Hf Hf Hf Hf Hf O Hf O Hf O O O O O Hf Hf O O O O Hf O O O Hf O O O O O Hf O O O O Hf Hf Hf Hf O O O O O O O O Hf O Hf O O O Hf O O O O Hf O O O O Hf O Hf O O Hf O Be In Be O O O Be O Be O Be In O O O Be O", "tags": "11110110001110111110001100100110001001000111100100111100011001000011011112122121111121212221122221111212121121221211221111211221112211222222122211111111111111111", "positions_angstrom": [[9.833, 7.16, 13.514], [8.001, 10.138, 11.787], [7.427, 8.638, 11.999], [0.87, 7.292, 9.758], [8.864, 7.868, 6.441], [10.078, 2.078, 12.143], [1.153, 5.781, 10.151], [5.533, 2.681, 6.778], [7.373, 4.471, 6.138], [2.384, 2.802, 8.994], [5.878, 0.764, 10.491], [6.615, 5.423, 13.957], [7.93, 4.817, 14.599], [10.433, 10.126, 8.669], [7.249, 8.162, 10.434], [8.546, 1.196, 9.807], [9.829, 7.707, 9.962], [5.92, 9.717, 16.178], [8.294, 7.391, 9.491], [9.747, 3.645, 5.49], [7.304, 3.575, 8.583], [9.928, 2.061, 5.87], [7.578, 4.385, 16.131], [1.539, 5.062, 14.807], [4.35, 5.27, 8.898], [6.373, 3.944, 7.289], [1.947, 8.215, 10.663], [0.784, 9.171, 7.657], [3.167, 4.187, 8.779], [5.0, 5.595, 14.233], [1.037, 4.119, 12.223], [6.188, 0.344, 5.76], [8.029, 0.079, 7.605], [1.421, 7.861, 8.343], [0.152, 3.189, 11.146], [2.064, 2.247, 7.531], [4.922, 0.519, 8.112], [8.738, 2.139, 13.071], [10.311, 8.581, 6.52], [8.949, 4.845, 6.271], [3.718, 6.763, 8.978], [4.029, 9.464, 9.917], [0.524, 6.664, 12.508], [8.549, 4.469, 9.152], [4.516, 0.508, 9.641], [1.906, 10.106, 6.974], [2.13, 1.106, 6.397], [7.415, 0.905, 10.963], [5.07, 1.144, 6.612], [5.334, 5.141, 7.63], [5.481, 0.74, 15.684], [6.125, 8.609, 12.849], [3.379, 1.672, 9.788], [7.947, 5.845, 9.707], [7.746, 10.481, 5.999], [3.649, 1.097, 5.814], [9.071, 6.394, 5.766], [5.047, 5.05, 10.32], [9.261, 5.899, 14.505], [9.815, 1.931, 7.499], [0.899, 1.515, 5.399], [2.088, 2.56, 14.401], [9.45, 4.824, 7.828], [9.256, 0.728, 8.438], [8.181, 7.773, 7.926], [7.981, 8.925, 5.56], [4.289, 4.749, 15.415], [7.478, 2.095, 12.063], [8.751, 1.072, 5.282], [3.603, 7.922, 10.158], [8.629, 7.711, 12.638], [1.093, 2.744, 9.939], [4.234, 5.203, 12.905], [6.818, 9.394, 21.885], [8.474, 2.594, 16.945], [8.568, 6.81, 20.786], [5.066, 1.558, 20.784], [3.36, 10.469, 18.164], [5.066, 6.807, 20.788], [8.933, 1.045, 14.209], [6.876, 5.302, 18.109], [5.01, 1.003, 14.19], [2.923, 0.658, 14.406], [1.176, 10.427, 13.398], [1.565, 10.688, 22.255], [1.602, 9.284, 18.661], [-0.179, 5.401, 20.307], [8.355, 9.351, 18.11], [-0.183, 9.396, 21.886], [1.566, 6.808, 20.791], [-0.186, 10.65, 20.302], [1.542, 1.317, 18.524], [3.971, 0.983, 16.383], [3.315, 10.645, 20.3], [-0.183, 4.144, 21.888], [6.818, 2.671, 20.496], [1.564, 2.994, 22.312], [5.018, 6.588, 18.56], [4.963, 7.863, 16.805], [1.473, 6.484, 18.748], [8.608, 8.912, 15.161], [8.568, 8.245, 22.313], [8.473, 1.351, 18.639], [5.066, 10.686, 22.257], [6.633, 10.545, 18.208], [-0.182, 7.926, 20.496], [3.534, 9.261, 13.646], [1.588, 0.357, 15.89], [8.565, 10.687, 22.261], [8.677, 7.894, 16.787], [8.568, 1.558, 20.786], [3.317, 9.394, 21.884], [-0.153, 5.106, 18.227], [1.567, 8.248, 22.314], [3.076, 6.393, 16.726], [6.851, 6.927, 16.773], [6.819, 10.644, 20.3], [3.316, 7.92, 20.499], [5.085, 9.197, 18.435], [8.547, 3.983, 18.424], [-0.021, 6.426, 16.646], [1.594, 7.841, 17.268], [-0.184, 2.678, 20.493], [10.24, 10.192, 14.909], [8.719, 6.51, 18.601], [6.818, 7.921, 20.497], [8.564, 5.436, 22.258], [3.584, 5.028, 18.254], [9.929, 1.202, 16.608], [5.289, 4.098, 18.117], [5.067, 2.994, 22.31], [3.313, 5.393, 20.304], [-0.141, 10.487, 18.236], [6.731, 1.51, 16.501], [6.814, 5.395, 20.302], [3.316, 2.671, 20.497], [5.065, 5.436, 22.26], [3.316, 4.143, 21.888], [8.568, 2.995, 22.314], [1.564, 1.56, 20.782], [-0.007, 9.024, 16.81], [5.067, 8.245, 22.311], [6.817, 4.142, 21.886], [1.567, 5.437, 22.267], [1.005, 5.542, 11.622], [1.392, 2.439, 16.518], [4.562, 5.776, 11.541], [5.025, 1.213, 18.735], [8.592, 3.564, 13.855], [10.195, 3.868, 16.388], [4.825, 8.359, 13.53], [4.11, 7.292, 11.536], [0.136, 5.236, 15.527], [9.394, 3.906, 10.414], [2.885, 5.373, 15.528], [1.851, 8.52, 12.767], [1.842, 4.049, 17.835], [0.34, 8.171, 14.327], [4.818, 7.204, 14.689], [1.67, 3.887, 13.738], [3.219, 8.907, 16.732]]}, "run_times": ["melt and quench of 2 cells with the learned potential PET-MAD, 64 runs (161 atoms): 4,097 to 6,039 s each on 4 vCPUs (AMD EPYC).", "r²SCAN relaxation, 128 runs (161 atoms): 120 to 942 s each on 16 vCPUs (AMD EPYC, Intel Xeon).", "HSE06 single point, 4 runs (161 atoms): 430 to 622 s each on 16 vCPUs (AMD EPYC)."]}